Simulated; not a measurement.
{"formula": "RbNiNpS3", "space_group": "P2_1/m", "property": "orbital make-up of the electronic states", "method": {"name": "r²SCAN+rVV10, with Löwdin's projections of the states", "program": "our DFT code", "known_error": "In our tests on 61 crystals, our DFT code and VASP agreed within 0.05 eV on a centre and 1 point on a share nine times in ten, but another choice of orbitals often changes a share by 10 to 60% of itself, and typically moves a centre by 0.1 eV, or by 0.3 for an early metal's d and 0.7 for a metal's p."}, "notes": ["Our DFT code projects the states on free atoms' orbitals, made orthogonal by Löwdin's method, and our own script averages over energy, so counts and shares are approximate.", "A shell's centre is the mean energy of the middle 80% of its filled states, over all its element's atoms, and its marks are the means around their 10% and 90% points. Its count includes its share of the bonds, so a formally empty shell has one too.", "Energies are from the Fermi level, and states are counted down to −12 eV, or −17 for Rb 4p, Np 6d and S 3p. A shell may have gaps between its marks, so its centre is a mean and needn't be a level. Weight in a distant band can pull a mark far out, and the centre too.", "In reality the 5f states of Np are much changed by spin–orbit coupling and by correlation, which are left out, so their figures are only a rough guide.", "Densities of states are of both spins, and are converged to about 5%, except beside narrow peaks and in dips. Those at the Fermi level are averaged over about 0.1 eV, so beside a steep edge they take in its tail.", "The empty d shell of Rb isn't projected on, though those of Ca, Sr and Ba are. So the other atoms' figures take in part of that weight, and can read up to about a fifth higher than they would beside one of those three.", "The rest of the states lies in shells that aren't named, such as most elements' outer s, or in no orbital, as between the atoms. Most metals' empty p shells aren't projected on, so their neighbours' counts and shares take in part of that weight.", "The d shell of Np is wide enough to take in part of the neighbours' states, so its weight in the filled states and at the Fermi level can be too high.", "These states are calculated without spin–orbit coupling, which would split Rb 4p.", "The remaining notes are on the crystal's structure and ground state.", "A partly filled 5f shell has several states in r²SCAN, and a calculation can end in one that is up to 0.1 eV per atom above the lowest, with another gap and another ranking of the magnetic orders.", "The ground state's moments on neptunium are the spins alone, without the orbital moments that spin–orbit coupling brings. The real moments on neptunium, and their order, may be quite different, or they may vanish.", "r²SCAN puts the filled 5f levels of neptunium too high and the empty ones too low, which can close a gap.", "Without a U, r²SCAN+rVV10 can turn an insulating sulfide or selenide with moments into a metal, as r²SCAN did GaV₄S₈ in our tests, though most such metals had no gap in HSE06 either.", "r²SCAN+rVV10 can give a metal moments that are too large, or that the real one lacks, and can choose the wrong order."], "caution": "The crystal's structure or ground state is in some doubt; see the notes after the results.", "values": {"filled_shells": {"Rb 4p": {"electrons_per_atom": 6.0, "centre_eV": -11.38, "lower_mark_eV": -11.7, "upper_mark_eV": -11.3}, "Ni 3d": {"electrons_per_atom": 8.7, "centre_eV": -2.19, "lower_mark_eV": -4.4, "upper_mark_eV": -0.7}, "Np 6d": {"electrons_per_atom": 2.3, "centre_eV": null, "lower_mark_eV": null, "upper_mark_eV": -1.9}, "Np 5f": {"electrons_per_atom": 4.0, "centre_eV": -1.05, "lower_mark_eV": -2.7, "upper_mark_eV": -0.4}, "S 3p": {"electrons_per_atom": 4.7, "centre_eV": -3.42, "lower_mark_eV": -5.1, "upper_mark_eV": -1.6}}, "states_at_the_fermi_level_per_eV_per_atom": 0.23, "mean_states_per_eV_per_atom_in_ranges_from_the_fermi_level": {"−1.5 to 0 eV": 0.91, "−0.3 to 0 eV": 0.2, "0 to 0.3 eV": 0.23, "0 to 1.5 eV": 0.55}, "shares_at_the_fermi_level_percent": {"Ni 3d": 40, "Np 5f": 40, "S 3p": 13, "Np 6d": 3, "the rest": 4}, "states_at_the_fermi_level_per_eV_per_atom_of_its_element": {"Ni 3d": 0.56, "Np 6d": 0.038, "Np 5f": 0.55, "S 3p": 0.062}}, "structure": {"cell": {"a": 8.98, "b": 3.977, "c": 9.088, "beta": 108.3}, "sites": [["Rb", "2e", 0.1992, 0.25, 0.241], ["Ni", "2e", 0.0782, 0.25, 0.5909], ["Np", "2e", 0.677, 0.25, 0.1599], ["S", "2e", 0.1228, 0.25, 0.852], ["S", "2e", 0.5389, 0.25, 0.8434], ["S", "2e", 0.8187, 0.25, 0.4635]], "relaxed_in": "r²SCAN+rVV10", "starting_structure": "a calculated one from the Alexandria database"}, "ground_state": {"method": "r²SCAN+rVV10", "program": "our DFT code", "energy_above_hull_meV_per_atom": 12, "magnetic_order": "antiferromagnetic", "kind_of_order_is_decided_in_this_method": false}, "notes_on_the_results": {"notes": ["Part of Np 6d lies far down, among the s bands, which pull its lower mark down to −13.0 eV, and can pull its centre too, which comes out at −4.99 eV, so neither is given as a value.", "Within 1.5 eV of the Fermi level the density of states, per eV and atom and averaged over about 0.1 eV, is highest (1.62) at −0.95 eV. It stays above half of that from −1.38 to −0.68 eV. Within 1.5 eV of the Fermi level it is lowest (0.16) at −0.10 eV.", "The remaining notes are on the crystal's structure and ground state.", "The magnetic order is undecided, since the lowest states are too close to rank with confidence.", "Spin–orbit coupling takes the ground state's density of states at the Fermi level from 0.23 to 0.28 per eV per atom."]}, "run_times": {"this_property": ["Our DFT code, r²SCAN+rVV10 single point with density of states (24 atoms, 108 k-points, 595-point k-mesh for the density of states, spin-polarised): 15 min on 16 vCPUs (Intel Xeon)."]}}